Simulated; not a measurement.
{"material": "Mo on InAlP₂(001)", "family": "semiconductors under one contact", "design": {"semiconductor": "InAlP2", "face": "(001)", "contact": "Mo"}, "name": "Mo on InAlP₂(001)", "semiconductor": "InAlP2", "semiconductor_face": "(001)", "contact": "Mo", "contact_structure": "bcc", "contact_space_group": "Im-3m", "spin": "none, so any magnetic order is left out", "terminating_element": null, "segregated_element": null, "method": "Periodic cells of alternating semiconductor and contact, each with two interfaces and its own orientation of the contact, which takes the strain. The learned potential PET-MAD chose each cell's endings and arrangement. Our DFT code then relaxed all but the semiconductor's middle in r²SCAN (PAW, 480 eV). A barrier joins r²SCAN's Fermi level to the bulk's HSE06 band edges through the electrostatic potential in that middle, with spin–orbit coupling in the valence edge. It and the interface energy are means of the cell's two interfaces. The interface energy is against the bulk semiconductor and the strained contact, whose strain energy is the learned potential's, at the chemical potentials given, which are in the middle of any range that is left free, and against the pure element for any added atoms. That with no reservoir has each cell at the potentials that favour it least, of those that the two crystals allow with the difference between the two mixed elements held as given. A relaxation has settled once its forces are under 0.12 eV/Å and the next step promises under 0.03 eV, or once they are under 0.35 eV/Å and two steps have gained under 0.03 eV.", "check_against_measurements": {"summary": "The calculated electron barriers were compared with 84 published values, for cleanly laid metals and a few silicides on 16 semiconductors, and their difference between two semiconductors under one contact was 0.42 eV off (root mean square), or 0.38 eV without two partly finished cases. Diamond, SiC, GaN and ZnO were then set aside, as their barriers had been 0.6 to 1.2 eV off in separate checks of changing the contact, and on the other eleven it was 0.30 eV off, against 0.58 eV for predicting none, with barriers that were 0.16 eV too low on average, and nearly 0.4 eV on ZnS, ZnTe and CdTe. The difference between two contacts on one III–V crystal was worse than predicting none, and so was that between two nitrides or other such compounds on Si or Ge. On Ge, counting a later comparison, six of the seven contacts that were calculated under 0.35 eV measure 0.49 to 0.60. The ordered alloys, InAs, GaSb, AlSb, AlP, BP, BAs, BeTe, CdSe, the polar faces of CdS, compound contacts on any of these but Si and Ge, hole barriers, interface energies and the effect of changing the face are unchecked.", "properties": {"electron barrier": {"bar": "missed, with an error in a change of 0.42 eV, against a bar of 0.40 and 1.50 for predicting no change, once two partly finished cases are counted", "least_change_taken_as_resolved": "0.45 eV"}}, "failed": {"a barrier's change between two contacts on one III–V crystal": "an error in a change of 0.22 eV, against a bar of 0.40 and 0.17 for predicting no change", "a barrier's change between two nitrides or other such compounds on Si or Ge": "an error in a change of 0.36 eV, against a bar of 0.40 and 0.26 for predicting no change"}}, "notes": ["with one cell, the barrier is that of the arrangement found, and another search could give a different one", "every interface is clean and at 0 K; the search lets the outer 3 to 4 Å of each crystal mix, which for a reactive metal can take up most or all of the contact, as that may be only 11 Å thick", "the search is short and can miss the lowest arrangement, and the barriers have no image lowering or band bending", "the k-mesh is shifted to leave out the zone's centre, so states at a band's very edge aren't sampled; a negative barrier means that the Fermi level lies in the band, and its size is rough", "VASP supplied the band edges' small steps from the k-mesh to the true extrema, and the spin–orbit shift", "the two mixed elements' chemical potentials differ as the energies of formation of InP and AlP do, or as nearly as the contact allows", "InAlP₂ is an ordered crystal, which stands for the alloy with equal parts"], "caution": "Some of these results are doubtful; see the notes after them.", "electron_barrier_eV": 1.06, "hole_barrier_eV": 1.17, "hse06_band_gap_eV": 2.23, "interface_energy_J_per_m2": null, "interface_energy_with_no_reservoir_J_per_m2": null, "values_are": "means over the cells", "cells_without_a_result": 0, "barrier_standard_error_eV": 0.14, "barrier_standard_error_is": "from the 0.14 eV by which such a contact's cells usually scatter", "chemical_potentials_against_the_elements_eV": {"In": -0.36, "Al": -1.1, "P": -0.36, "Mo": 0.0}, "cells": [{"contact_face": "(100)", "contact_strains_percent": [0.7, 0.7], "area_angstrom2": 80.5, "formula": "Al20In21Mo64P46", "electron_barrier_eV": 1.06, "hole_barrier_eV": 1.17, "interface_energy_J_per_m2": null, "k_mesh": [4, 4, 1], "largest_force_eV_per_angstrom": 0.085, "relaxation_settled": true, "thickest_mixed_layer_angstrom": 0.0, "contact_atoms": 64, "contact_atoms_over_3.6_angstrom_from_the_semiconductors": 34, "structure_from_the_learned_potential": {"lattice_angstrom": [[4.012, 8.024, 0.0], [-8.024, 4.012, 0.0], [-1.954, 0.808, 36.567]], "species": ["Mo", "Mo", "Mo", "Mo", "Mo", "Mo", "Mo", "Mo", "Mo", "Mo", "Mo", "Mo", "Mo", "Mo", "Mo", "Mo", "Mo", "Mo", "Mo", "Mo", "Mo", "Mo", "Mo", "Mo", "P", "P", "P", "P", "P", "P", "In", "In", "In", "In", "In", "P", "P", "P", "P", "P", "Al", "Al", "Al", "Al", "Al", "P", "P", "P", "P", "P", "In", "In", "In", "In", "In", "P", "P", "P", "P", "P", "Al", "Al", "Al", "Al", "Al", "P", "P", "P", "P", "P", "In", "In", "In", "In", "In", "P", "P", "P", "P", "P", "Al", "Al", "Al", "Al", "Al", "P", "P", "P", "P", "P", "In", "In", "In", "In", "In", "P", "P", "P", "P", "P", "Al", "Al", "Al", "Al", "In", "Al", "P", "P", "P", "P", "P", "Mo", "Mo", "Mo", "Mo", "Mo", "Mo", "Mo", "Mo", "Mo", "Mo", "Mo", "Mo", "Mo", "Mo", "Mo", "Mo", "Mo", "Mo", "Mo", "Mo", "Mo", "Mo", "Mo", "Mo", "Mo", "Mo", "Mo", "Mo", "Mo", "Mo", "Mo", "Mo", "Mo", "Mo", "Mo", "Mo", "Mo", "Mo", "Mo", "Mo"], "cartesian_positions_angstrom": [[-4.28, 10.976, -15.945], [-3.293, 7.96, -15.95], [-5.29, 3.97, -15.939], [-0.294, 8.982, -15.932], [-2.293, 4.966, -15.92], [-6.288, 6.962, -15.911], [0.722, 5.964, -15.894], [-1.281, 1.955, -15.882], [1.727, 7.98, -14.394], [-1.287, 6.963, -14.405], [-5.301, 8.955, -14.401], [-3.281, 2.974, -14.39], [-7.301, 4.967, -14.384], [-2.288, 9.976, -14.361], [-0.28, 3.953, -14.323], [-4.291, 5.971, -14.288], [-3.265, 8.045, -12.846], [-4.381, 11.008, -12.84], [-5.33, 3.892, -12.823], [-0.19, 8.959, -12.788], [-2.246, 4.969, -12.72], [-6.309, 6.957, -12.673], [0.726, 5.947, -12.694], [-1.291, 1.959, -12.545], [-1.335, 7.086, -11.785], [-7.256, 4.838, -11.753], [-3.38, 3.047, -11.773], [-5.199, 8.918, -11.727], [-0.261, 3.974, -11.642], [1.72, 7.941, -11.596], [-2.043, 10.02, -10.456], [-5.991, 6.374, -9.896], [-2.09, 5.52, -9.812], [-1.917, 1.897, -9.671], [1.965, 6.197, -9.581], [-0.133, 10.013, -8.424], [-3.833, 10.081, -8.389], [-4.052, 6.023, -8.279], [0.114, 2.037, -8.201], [-0.114, 5.991, -8.206], [-4.056, 3.959, -7.037], [-3.967, 8.08, -7.036], [-0.042, 8.078, -7.016], [-3.95, 12.025, -6.988], [0.007, 4.012, -6.897], [-5.997, 4.003, -5.672], [2.058, 4.023, -5.696], [2.011, 8.021, -5.741], [-2.049, 4.004, -5.702], [-2.01, 8.031, -5.689], [-2.006, 10.03, -4.14], [-6.018, 6.018, -4.14], [2.006, 6.018, -4.14], [-2.006, 2.006, -4.14], [-2.006, 6.018, -4.14], [0.0, 10.03, -2.588], [-4.012, 6.018, -2.588], [-4.012, 10.03, -2.588], [0.0, 2.006, -2.588], [0.0, 6.018, -2.588], [-4.012, 4.012, -1.294], [-4.012, 8.024, -1.294], [0.0, 0.0, -1.294], [0.0, 4.012, -1.294], [0.0, 8.024, -1.294], [-6.018, 4.012, 0.0], [2.006, 4.012, 0.0], [2.006, 8.024, 0.0], [-2.006, 4.012, 0.0], [-2.006, 8.024, 0.0], [-2.006, 10.03, 1.552], [-6.018, 6.018, 1.552], [2.006, 6.018, 1.552], [-2.006, 2.006, 1.552], [-2.006, 6.018, 1.552], [0.0, 10.03, 3.104], [-4.012, 6.018, 3.104], [-4.012, 10.03, 3.104], [0.0, 2.006, 3.104], [0.0, 6.018, 3.104], [-4.012, 4.012, 4.398], [-4.012, 8.024, 4.398], [0.0, 0.0, 4.398], [0.0, 4.012, 4.398], [0.0, 8.024, 4.398], [-6.0, 4.098, 5.711], [2.002, 3.956, 5.674], [2.004, 7.982, 5.677], [-2.024, 4.03, 5.698], [-1.998, 7.973, 5.726], [-1.952, 10.071, 7.15], [-1.982, 1.989, 7.187], [1.924, 5.945, 7.213], [-6.082, 6.068, 7.378], [-1.984, 5.968, 7.364], [-3.996, 10.176, 8.614], [0.034, 9.781, 8.726], [-4.039, 6.247, 8.899], [0.038, 5.651, 8.895], [-0.12, 2.146, 8.899], [3.664, 8.065, 9.922], [0.039, 7.744, 9.922], [-3.72, 8.325, 10.013], [-0.245, 3.821, 10.811], [-3.229, 2.959, 10.896], [-4.239, 5.684, 11.261], [1.818, 7.868, 11.548], [-2.178, 9.781, 11.666], [-5.376, 8.725, 11.657], [-1.333, 6.727, 11.69], [-7.106, 4.843, 11.754], [-3.258, 7.812, 12.692], [-4.242, 10.789, 12.695], [-0.245, 8.713, 12.721], [0.811, 5.835, 12.754], [-2.16, 4.754, 12.767], [-6.269, 6.809, 12.79], [-1.219, 1.725, 12.812], [-5.261, 3.725, 12.833], [-3.21, 2.753, 14.32], [-0.224, 3.776, 14.32], [-4.233, 5.757, 14.324], [1.783, 7.786, 14.354], [-2.225, 9.779, 14.363], [-1.232, 6.771, 14.366], [-5.247, 8.801, 14.362], [-7.264, 4.762, 14.381], [-3.233, 7.769, 15.884], [-0.219, 8.784, 15.896], [-4.24, 10.787, 15.891], [0.769, 5.762, 15.9], [-6.241, 6.772, 15.921], [-2.236, 4.764, 15.926], [-5.231, 3.762, 15.924], [-1.229, 1.774, 15.931], [-3.234, 2.765, 17.488], [1.778, 7.78, 17.471], [-7.241, 4.768, 17.483], [-2.226, 9.779, 17.481], [-1.231, 6.771, 17.493], [-0.228, 3.765, 17.472], [-5.24, 8.777, 17.478], [-4.234, 5.769, 17.47], [-5.242, 3.768, 19.067], [-0.228, 8.778, 19.065], [-1.226, 1.756, 19.07], [-4.237, 10.784, 19.07], [-3.238, 7.776, 19.052], [-2.23, 4.768, 19.091], [0.78, 5.768, 19.058], [-6.244, 6.773, 19.099]]}, "structure_relaxed_in_r2scan": {"lattice_angstrom": [[4.012, 8.024, 0.0], [-8.024, 4.012, 0.0], [-2.01, 0.814, 36.443]], "species": ["Mo", "Mo", "Mo", "Mo", "Mo", "Mo", "Mo", "Mo", "Mo", "Mo", "Mo", "Mo", "Mo", "Mo", "Mo", "Mo", "Mo", "Mo", "Mo", "Mo", "Mo", "Mo", "Mo", "Mo", "P", "P", "P", "P", "P", "P", "In", "In", "In", "In", "In", "P", "P", "P", "P", "P", "Al", "Al", "Al", "Al", "Al", "P", "P", "P", "P", "P", "In", "In", "In", "In", "In", "P", "P", "P", "P", "P", "Al", "Al", "Al", "Al", "Al", "P", "P", "P", "P", "P", "In", "In", "In", "In", "In", "P", "P", "P", "P", "P", "Al", "Al", "Al", "Al", "Al", "P", "P", "P", "P", "P", "In", "In", "In", "In", "In", "P", "P", "P", "P", "P", "Al", "Al", "Al", "Al", "In", "Al", "P", "P", "P", "P", "P", "Mo", "Mo", "Mo", "Mo", "Mo", "Mo", "Mo", "Mo", "Mo", "Mo", "Mo", "Mo", "Mo", "Mo", "Mo", "Mo", "Mo", "Mo", "Mo", "Mo", "Mo", "Mo", "Mo", "Mo", "Mo", "Mo", "Mo", "Mo", "Mo", "Mo", "Mo", "Mo", "Mo", "Mo", "Mo", "Mo", "Mo", "Mo", "Mo", "Mo"], "cartesian_positions_angstrom": [[-4.222, 10.982, -15.916], [-3.231, 7.973, -15.922], [-5.232, 3.98, -15.911], [-0.225, 8.992, -15.906], [-2.233, 4.981, -15.888], [-6.227, 6.973, -15.887], [0.781, 5.966, -15.869], [-1.215, 1.974, -15.866], [1.792, 7.99, -14.328], [-1.212, 6.979, -14.343], [-5.24, 8.98, -14.349], [-3.213, 2.976, -14.34], [-7.249, 4.978, -14.333], [-2.222, 9.99, -14.322], [-0.215, 3.966, -14.272], [-4.231, 5.979, -14.27], [-3.209, 8.05, -12.861], [-4.335, 11.024, -12.826], [-5.266, 3.899, -12.837], [-0.11, 8.962, -12.8], [-2.159, 4.978, -12.729], [-6.287, 6.972, -12.714], [0.806, 5.963, -12.622], [-1.241, 1.969, -12.567], [-1.278, 7.084, -11.733], [-7.192, 4.866, -11.712], [-3.317, 3.081, -11.727], [-5.129, 8.888, -11.701], [-0.207, 3.974, -11.548], [1.79, 7.979, -11.495], [-2.031, 10.055, -10.465], [-6.048, 6.447, -9.872], [-2.077, 5.5, -9.809], [-1.943, 1.913, -9.654], [1.905, 6.133, -9.596], [-0.159, 9.997, -8.416], [-3.872, 10.071, -8.422], [-4.067, 6.015, -8.322], [0.079, 2.038, -8.177], [-0.139, 5.981, -8.173], [-4.083, 3.961, -7.051], [-3.98, 8.069, -7.06], [-0.059, 8.067, -7.0], [-3.978, 12.002, -6.998], [-0.016, 4.008, -6.872], [-6.021, 4.003, -5.675], [2.051, 4.022, -5.695], [1.995, 8.02, -5.732], [-2.079, 4.006, -5.694], [-2.032, 8.031, -5.684], [-2.006, 10.03, -4.14], [-6.018, 6.018, -4.14], [2.006, 6.018, -4.14], [-2.006, 2.006, -4.14], [-2.006, 6.018, -4.14], [0.0, 10.03, -2.588], [-4.012, 6.018, -2.588], [-4.012, 10.03, -2.588], [0.0, 2.006, -2.588], [0.0, 6.018, -2.588], [-4.012, 4.012, -1.294], [-4.012, 8.024, -1.294], [0.0, 0.0, -1.294], [0.0, 4.012, -1.294], [0.0, 8.024, -1.294], [-6.018, 4.012, 0.0], [2.006, 4.012, 0.0], [2.006, 8.024, 0.0], [-2.006, 4.012, 0.0], [-2.006, 8.024, 0.0], [-2.006, 10.03, 1.552], [-6.018, 6.018, 1.552], [2.006, 6.018, 1.552], [-2.006, 2.006, 1.552], [-2.006, 6.018, 1.552], [0.0, 10.03, 3.104], [-4.012, 6.018, 3.104], [-4.012, 10.03, 3.104], [0.0, 2.006, 3.104], [0.0, 6.018, 3.104], [-4.012, 4.012, 4.398], [-4.012, 8.024, 4.398], [0.0, 0.0, 4.398], [0.0, 4.012, 4.398], [0.0, 8.024, 4.398], [-5.999, 4.104, 5.702], [2.002, 3.955, 5.665], [2.001, 7.983, 5.68], [-2.027, 4.03, 5.702], [-1.994, 7.965, 5.737], [-1.928, 10.079, 7.138], [-2.014, 1.986, 7.19], [1.928, 5.937, 7.201], [-6.079, 6.071, 7.367], [-1.978, 5.955, 7.383], [-3.982, 10.209, 8.576], [0.02, 9.79, 8.773], [-4.048, 6.284, 8.907], [0.055, 5.622, 8.908], [-0.125, 2.144, 8.869], [3.678, 8.074, 9.906], [0.048, 7.722, 9.91], [-3.72, 8.374, 9.972], [-0.22, 3.75, 10.814], [-3.216, 2.968, 10.919], [-4.272, 5.685, 11.228], [1.822, 7.893, 11.496], [-2.164, 9.824, 11.632], [-5.344, 8.739, 11.623], [-1.343, 6.72, 11.649], [-7.07, 4.905, 11.678], [-3.245, 7.838, 12.685], [-4.231, 10.804, 12.687], [-0.249, 8.735, 12.728], [0.81, 5.861, 12.742], [-2.183, 4.778, 12.806], [-6.27, 6.834, 12.833], [-1.207, 1.723, 12.829], [-5.264, 3.747, 12.846], [-3.213, 2.758, 14.284], [-0.219, 3.797, 14.285], [-4.214, 5.788, 14.277], [1.791, 7.791, 14.296], [-2.224, 9.79, 14.308], [-1.222, 6.781, 14.303], [-5.234, 8.826, 14.299], [-7.25, 4.78, 14.321], [-3.226, 7.784, 15.872], [-0.216, 8.803, 15.887], [-4.231, 10.8, 15.883], [0.771, 5.783, 15.885], [-6.23, 6.788, 15.904], [-2.236, 4.776, 15.908], [-5.224, 3.783, 15.902], [-1.221, 1.784, 15.908], [-3.233, 2.776, 17.421], [1.782, 7.79, 17.397], [-7.239, 4.778, 17.402], [-2.227, 9.794, 17.402], [-1.223, 6.79, 17.416], [-0.216, 3.779, 17.405], [-5.232, 8.801, 17.402], [-4.23, 5.79, 17.41], [-5.23, 3.781, 19.025], [-0.222, 8.794, 19.018], [-1.227, 1.776, 19.024], [-4.23, 10.804, 19.021], [-3.228, 7.788, 19.008], [-2.224, 4.784, 19.038], [0.781, 5.784, 19.014], [-6.24, 6.787, 19.03]]}}], "notes_on_the_results": {"why_null": "Values of interface_energy_J_per_m2 and interface_energy_with_no_reservoir_J_per_m2 that aren't known to be sound are left out.", "notes": ["in cell 1 the two interfaces together are rich in the semiconductor's anions, as the search could choose among a face's endings and add atoms; a real contact with fewer to draw on could have another barrier", "the search could add or remove atoms at the chemical potentials given, as if from a reservoir", "along (001) this ordered alloy is a stack of pure planes, and the search tried only three of each face's four endings, so which parent compound's layer meets the contact, and a surplus of up to a plane, may come from that limit or from only a slight preference"]}, "run_times": ["structure search with the learned potential PET-MAD, 5 runs (88 to 154 atoms): 391 to 899 s each on 16 vCPUs (AMD EPYC, Intel Xeon).", "r²SCAN relaxation in our DFT code (151 atoms): 225 s on 16 vCPUs (AMD EPYC).", "r²SCAN single point in our DFT code (151 atoms): 909 s on 16 vCPUs (AMD EPYC)."]}